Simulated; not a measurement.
{"pair": "Rb–Sb", "atomic_numbers": [37, 51], "series": ["Short-range repulsion between Rb and another atom", "Short-range repulsion between Sb and another atom"], "about": "The energy of two neutral atoms as they're pushed together, over that of the separate atoms in the same method. It sets how an ion scatters and slows in plasma etching, sputtering and implantation. Each value is that of the lowest electronic state found with the nuclei at rest. A real collision can be too fast to stay in that state, and can eject electrons, and in a solid the neighbours change the last few eV.", "method": "All-electron calculations in PySCF, spin-unrestricted, with scalar relativity (spin-free X2C), Gaussian nuclei, density fitting and no spin–orbit coupling. The basis is Dyall's uncontracted all-electron triple-zeta one, to which we added even-tempered diffuse functions, and d and f functions in its gaps. It has no counterpoise correction. Of the functionals, r²SCAN is the main one, and only ωB97M-V has a term for dispersion.", "search": "At each distance r²SCAN searched the spins and the numbers of filled σ, π, δ and φ orbitals, in the like double-zeta basis, with real orbitals and the symmetry C2v. It moved one electron at a time, tried the neighbouring distances' configurations and orbitals, and tried opposite spins on the two atoms. The other methods ranked up to twelve of its configurations within 2 eV of its lowest, in that basis. Its own lowest few and each of theirs were then run in the triple-zeta basis, where each method gives its lowest. They all start from r²SCAN's orbitals, so they can miss a state that it puts higher or lacks, as where Hartree–Fock would part the two spins further, or slide into another of the same symmetry. No solution's stability was tested, so one may be a saddle point, and too high. For each free atom, up to eight within 2 eV were run in every method. A d-block atom was also run from every high-spin filling of its s and d orbitals, and of their hybrids. Under about 100 eV, Hartree–Fock then made a like search of its own for the pair, and gives the lower of its two results. MP2 and CCSD(T) weren't run on that search's states.", "correlated_methods": "CCSD(T) is unrestricted MP2 in the triple-zeta basis, plus the difference between CCSD(T) and MP2 in the double-zeta one, without its highest empty orbitals. For the pair it's the lowest over the configurations that are lowest in r²SCAN, ωB97M-V or MP2. A run with an amplitude over 0.6 has broken down, and isn't counted, for the pair or for an atom. CCSD(T) also needs the same Hartree–Fock determinant in both bases. So under 100 eV it isn't given where a jump in the difference between their MP2 correlation energies suggests otherwise, as at about 0.2% of points. MP2 and CCSD(T) correlate the outer 24 of the 88 electrons, and are given only at distances where a gap still lies between those and the rest. In MP2 tests of four heavy pairs that freeze shallow shells, that raised the repulsion by up to 4% at 20 to 110 eV, and by up to 16% at a few eV.", "formulas": "ZBL, Kr–C and Molière aren't calculations of this pair. They're the general screened Coulomb formulas that simulators of sputtering and implantation use, with the last two on Firsov's screening length, as in SDTrimSP's manual (Mutzke et al., report IPP 2019-02).", "numerical_checks": "A sample of 89 pairs was searched again, about twice as widely. Atoms with open d shells are the hardest to search, and there is one such atom in 39 of those pairs, and two in 14. Of the sample's 1845 distances, the second search was over 0.05 eV lower at 5 (at worst by 0.08 eV, for Mg–La at 2.2 Å, or 4% of its energy of 2.11 eV), and the first at 4 (at worst by 0.12 eV, for Br–Zr at 2 Å, or 7.1% of its energy of -1.67 eV). At 24 test geometries of 12 pairs, a much finer grid, exact integrals on the same density, and dropping fewer nearly dependent functions each moved r²SCAN's repulsion by at most 0.004 eV, and at most 0.7%.", "lab_check": "This sort of pair hasn't been checked against measurements, which we have only for pairs of noble gases. Pairs of noble gases missed our check against 26 curves of 14 pairs, which were fitted to the scattering of fast beams between 1954 and 1974, and mostly come from one review (Leonas, Sov. Phys. Usp. 15, 266 (1973)). At the middles of those curves, from 0.4 to 78 eV, r²SCAN's closest approach is off by a mean 5.4% (the mark was 5%, the signed mean is +3.7% and the worst 13%), CCSD(T)'s by 5.4% and the ZBL formula's by 9.7%. In its changes between pairs, of a mean 0.61 Å, r²SCAN is off by 21% (the mark was a third), with the right sign in 219 of the 222 over 0.1 Å.", "free_atoms_in_r²SCAN": {"Rb": {"spin": 1, "highest_filled_level_eV": -2.49}, "Sb": {"spin": 3, "highest_filled_level_eV": -5.83}}, "energies_eV": [{"distance_Å": 0.3, "r²SCAN": 11078.4, "LDA": 11050.6, "PBE0": 11071.5, "ωB97M-V": 11078.2, "Hartree–Fock": 11092.3, "ZBL": 11409.5, "Kr–C": 10811.2, "Molière": 11505.3}, {"distance_Å": 0.35, "r²SCAN": 7586.7, "LDA": 7563.3, "PBE0": 7581.9, "ωB97M-V": 7587.6, "Hartree–Fock": 7603.4, "ZBL": 7634.7, "Kr–C": 7221.5, "Molière": 8043.2}, {"distance_Å": 0.4, "r²SCAN": 5281.3, "LDA": 5262.2, "PBE0": 5277.5, "ωB97M-V": 5281.8, "Hartree–Fock": 5295.9, "MP2": 5290.9, "CCSD(T)": 5291.3, "ZBL": 5288.2, "Kr–C": 4981.3, "Molière": 5797.8}, {"distance_Å": 0.45, "r²SCAN": 3739.4, "LDA": 3723.7, "PBE0": 3737.0, "ωB97M-V": 3740.4, "Hartree–Fock": 3753.2, "MP2": 3747.2, "CCSD(T)": 3747.9, "ZBL": 3765.4, "Kr–C": 3526.4, "Molière": 4271.2}, {"distance_Å": 0.5, "r²SCAN": 2740.2, "LDA": 2726.6, "PBE0": 2737.9, "ωB97M-V": 2740.8, "Hartree–Fock": 2752.0, "MP2": 2746.4, "CCSD(T)": 2746.9, "ZBL": 2741.9, "Kr–C": 2550.8, "Molière": 3197.5}, {"distance_Å": 0.6, "r²SCAN": 1584.1, "LDA": 1574.2, "PBE0": 1582.5, "ωB97M-V": 1585.2, "Hartree–Fock": 1593.6, "MP2": 1588.4, "CCSD(T)": 1589.1, "ZBL": 1532.1, "Kr–C": 1405.4, "Molière": 1853.7}, {"distance_Å": 0.7, "r²SCAN": 958.4, "LDA": 950.0, "PBE0": 957.1, "ωB97M-V": 959.1, "Hartree–Fock": 967.6, "MP2": 961.6, "CCSD(T)": 962.3, "ZBL": 902.2, "Kr–C": 816.4, "Molière": 1108.8}, {"distance_Å": 0.8, "r²SCAN": 582.1, "LDA": 575.5, "PBE0": 581.1, "ωB97M-V": 582.7, "Hartree–Fock": 589.3, "MP2": 583.8, "CCSD(T)": 584.6, "ZBL": 552.5, "Kr–C": 493.0, "Molière": 677.8}, {"distance_Å": 0.9, "r²SCAN": 362.9, "LDA": 357.8, "PBE0": 362.2, "ωB97M-V": 363.3, "Hartree–Fock": 368.6, "MP2": 363.6, "CCSD(T)": 364.4, "ZBL": 348.8, "Kr–C": 306.3, "Molière": 421.1}, {"distance_Å": 1.0, "r²SCAN": 235.7, "LDA": 231.5, "PBE0": 235.2, "ωB97M-V": 236.0, "Hartree–Fock": 240.7, "MP2": 236.0, "CCSD(T)": 236.7, "ZBL": 225.9, "Kr–C": 194.4, "Molière": 264.9}, {"distance_Å": 1.1, "r²SCAN": 158.4, "LDA": 154.8, "PBE0": 158.0, "ωB97M-V": 158.7, "Hartree–Fock": 163.0, "MP2": 158.6, "CCSD(T)": 159.3, "ZBL": 149.6, "Kr–C": 125.3, "Molière": 168.3}, {"distance_Å": 1.2, "r²SCAN": 108.8, "LDA": 105.6, "PBE0": 108.5, "ωB97M-V": 109.0, "Hartree–Fock": 113.1, "MP2": 108.9, "CCSD(T)": 109.6, "ZBL": 101.0, "Kr–C": 81.83, "Molière": 107.9}, {"distance_Å": 1.3, "r²SCAN": 75.42, "LDA": 72.64, "PBE0": 75.17, "ωB97M-V": 75.55, "Hartree–Fock": 79.49, "MP2": 75.56, "CCSD(T)": 76.22, "ZBL": 69.46, "Kr–C": 53.93, "Molière": 69.59}, {"distance_Å": 1.4, "r²SCAN": 52.41, "LDA": 49.96, "PBE0": 52.2, "ωB97M-V": 52.49, "Hartree–Fock": 56.18, "MP2": 52.58, "CCSD(T)": 53.16, "ZBL": 48.54, "Kr–C": 35.82, "Molière": 45.17}, {"distance_Å": 1.5, "r²SCAN": 36.42, "LDA": 34.27, "PBE0": 36.25, "ωB97M-V": 36.46, "Hartree–Fock": 39.87, "MP2": 36.61, "CCSD(T)": 37.1, "ZBL": 34.43, "Kr–C": 23.94, "Molière": 29.47}, {"distance_Å": 1.6, "r²SCAN": 25.32, "LDA": 23.43, "PBE0": 25.19, "ωB97M-V": 25.32, "Hartree–Fock": 28.49, "MP2": 25.53, "CCSD(T)": 25.94, "ZBL": 24.75, "Kr–C": 16.08, "Molière": 19.31}, {"distance_Å": 1.8, "r²SCAN": 12.3, "LDA": 10.8, "PBE0": 12.22, "ωB97M-V": 12.25, "Hartree–Fock": 15.01, "MP2": 12.55, "CCSD(T)": 12.81, "ZBL": 13.26, "Kr–C": 7.351, "Molière": 8.388}, {"distance_Å": 2.0, "r²SCAN": 6.034, "LDA": 4.804, "PBE0": 5.985, "ωB97M-V": 5.931, "Hartree–Fock": 8.402, "MP2": 6.317, "CCSD(T)": 6.458, "ZBL": 7.387, "Kr–C": 3.405, "Molière": 3.689}, {"distance_Å": 2.2, "r²SCAN": 3.003, "LDA": 1.96, "PBE0": 2.961, "ωB97M-V": 2.831, "Hartree–Fock": 5.065, "MP2": 3.278, "CCSD(T)": 3.318, "ZBL": 4.243, "Kr–C": 1.594, "Molière": 1.638}, {"distance_Å": 2.4, "r²SCAN": 1.405, "LDA": 0.643, "PBE0": 1.438, "ωB97M-V": 1.297, "Hartree–Fock": 3.024, "MP2": 1.791, "CCSD(T)": 1.74, "ZBL": 2.495, "Kr–C": 0.752, "Molière": 0.734}, {"distance_Å": 2.6, "r²SCAN": 0.155, "LDA": -0.362, "PBE0": 0.207, "ωB97M-V": 0.133, "Hartree–Fock": 1.531, "MP2": 0.54, "CCSD(T)": 0.54, "ZBL": 1.493, "Kr–C": 0.358, "Molière": 0.331}, {"distance_Å": 2.8, "r²SCAN": -0.512, "LDA": -0.905, "PBE0": -0.441, "ωB97M-V": -0.549, "Hartree–Fock": 0.69, "MP2": -0.132, "CCSD(T)": -0.16, "ZBL": 0.906, "Kr–C": 0.171, "Molière": 0.15}, {"distance_Å": 3.0, "r²SCAN": -0.898, "LDA": -1.344, "PBE0": -0.896, "ωB97M-V": -1.003, "Hartree–Fock": 0.21, "MP2": -0.588, "CCSD(T)": -0.641, "ZBL": 0.555, "Kr–C": 0.082, "Molière": 0.068}], "closest_approach": {"about": "The turning point of a head-on collision with that energy in the centre-of-mass frame, by interpolating each method's energies.", "values": [{"energy_eV": 1, "distance_Å": {"r²SCAN": 2.457, "LDA": 2.338, "PBE0": 2.463, "ωB97M-V": 2.445, "Hartree–Fock": 2.714, "MP2": 2.515, "CCSD(T)": 2.512, "ZBL": 2.76, "Kr–C": 2.324, "Molière": 2.323}, "formulas'_errors_in_%_of_r²SCAN's_distance": {"ZBL": 12.4, "Kr–C": -5.4, "Molière": -5.4}, "of_the_methods_but_Hartree–Fock": {"spread_in_%_of_r²SCAN's_distance": 7.2, "against_ZBL": "all stop the atoms closer together"}}, {"energy_eV": 3, "distance_Å": {"r²SCAN": 2.2, "LDA": 2.108, "PBE0": 2.196, "ωB97M-V": 2.184, "Hartree–Fock": 2.403, "MP2": 2.23, "CCSD(T)": 2.232, "ZBL": 2.33, "Kr–C": 2.033, "Molière": 2.051}, "formulas'_errors_in_%_of_r²SCAN's_distance": {"ZBL": 5.9, "Kr–C": -7.6, "Molière": -6.8}, "of_the_methods_but_Hartree–Fock": {"spread_in_%_of_r²SCAN's_distance": 5.6, "against_ZBL": "all stop the atoms closer together"}}, {"energy_eV": 10, "distance_Å": {"r²SCAN": 1.858, "LDA": 1.82, "PBE0": 1.856, "ωB97M-V": 1.856, "Hartree–Fock": 1.937, "MP2": 1.865, "CCSD(T)": 1.872, "ZBL": 1.895, "Kr–C": 1.721, "Molière": 1.758}, "formulas'_errors_in_%_of_r²SCAN's_distance": {"ZBL": 2.0, "Kr–C": -7.4, "Molière": -5.4}, "of_the_methods_but_Hartree–Fock": {"spread_in_%_of_r²SCAN's_distance": 2.8, "against_ZBL": "all stop the atoms closer together"}}, {"energy_eV": 30, "distance_Å": {"r²SCAN": 1.553, "LDA": 1.535, "PBE0": 1.552, "ωB97M-V": 1.554, "Hartree–Fock": 1.584, "MP2": 1.555, "CCSD(T)": 1.559, "ZBL": 1.541, "Kr–C": 1.444, "Molière": 1.496}, "formulas'_errors_in_%_of_r²SCAN's_distance": {"ZBL": -0.8, "Kr–C": -7.0, "Molière": -3.7}, "of_the_methods_but_Hartree–Fock": {"spread_in_%_of_r²SCAN's_distance": 1.6, "against_ZBL": "they disagree on the sign"}}, {"energy_eV": 100, "distance_Å": {"r²SCAN": 1.223, "LDA": 1.215, "PBE0": 1.222, "ωB97M-V": 1.223, "Hartree–Fock": 1.235, "MP2": 1.223, "CCSD(T)": 1.225, "ZBL": 1.203, "Kr–C": 1.153, "Molière": 1.217}, "formulas'_errors_in_%_of_r²SCAN's_distance": {"ZBL": -1.6, "Kr–C": -5.7, "Molière": -0.5}, "of_the_methods_but_Hartree–Fock": {"spread_in_%_of_r²SCAN's_distance": 0.9, "against_ZBL": "all stop the atoms farther apart"}}, {"energy_eV": 300, "distance_Å": {"r²SCAN": 0.943, "LDA": 0.939, "PBE0": 0.943, "ωB97M-V": 0.943, "Hartree–Fock": 0.947, "MP2": 0.943, "CCSD(T)": 0.944, "ZBL": 0.934, "Kr–C": 0.904, "Molière": 0.973}, "formulas'_errors_in_%_of_r²SCAN's_distance": {"ZBL": -0.9, "Kr–C": -4.1, "Molière": 3.2}, "of_the_methods_but_Hartree–Fock": {"spread_in_%_of_r²SCAN's_distance": 0.5, "against_ZBL": "all stop the atoms farther apart"}}, {"energy_eV": 1000, "distance_Å": {"r²SCAN": 0.691, "LDA": 0.69, "PBE0": 0.691, "ωB97M-V": 0.692, "Hartree–Fock": 0.693, "MP2": 0.692, "CCSD(T)": 0.692, "ZBL": 0.68, "Kr–C": 0.662, "Molière": 0.721}, "formulas'_errors_in_%_of_r²SCAN's_distance": {"ZBL": -1.7, "Kr–C": -4.3, "Molière": 4.2}, "of_the_methods_but_Hartree–Fock": {"spread_in_%_of_r²SCAN's_distance": 0.4, "against_ZBL": "all stop the atoms farther apart"}}, {"energy_eV": 3000, "distance_Å": {"r²SCAN": 0.485, "LDA": 0.4842, "PBE0": 0.4848, "ωB97M-V": 0.485, "Hartree–Fock": 0.4856, "MP2": 0.4853, "CCSD(T)": 0.4853, "ZBL": 0.4855, "Kr–C": 0.4746, "Molière": 0.511}, "formulas'_errors_in_%_of_r²SCAN's_distance": {"ZBL": 0.1, "Kr–C": -2.1, "Molière": 5.4}, "of_the_methods_but_Hartree–Fock": {"spread_in_%_of_r²SCAN's_distance": 0.2, "against_ZBL": "all stop the atoms closer together"}}]}, "momentum_transfer_cross_section": {"about": "The classical scattering integral of 1 − cos θ over the impact area, at that energy in the centre-of-mass frame, by our own quadrature. A calculated curve counts only where it's positive, so the pair's attraction is left out. The nuclear stopping is the energy that the moving atom loses to one at rest, integrated over the impact area, and so is that area times half its loss in a head-on collision. It's for the elements' mean masses, and leaves out electronic stopping.", "values": [{"energy_eV": 100, "area_Å²": {"r²SCAN": 5.47, "LDA": 5.4, "PBE0": 5.47, "ωB97M-V": 5.48, "Hartree–Fock": 5.59, "MP2": 5.47, "CCSD(T)": 5.5, "ZBL": 5.27, "Kr–C": 4.79, "Molière": 5.27}, "formulas'_errors_in_%_of_r²SCAN's_area": {"ZBL": -3.8, "Kr–C": -12.5, "Molière": -3.8}, "nuclear_stopping": {"Rb on Sb": {"energy_in_the_laboratory_eV": 170, "eV_Å²": {"r²SCAN": 452.0, "ZBL": 435.0}}, "Sb on Rb": {"energy_in_the_laboratory_eV": 242, "eV_Å²": {"r²SCAN": 643.0, "ZBL": 619.0}}}}, {"energy_eV": 300, "area_Å²": {"r²SCAN": 3.34, "LDA": 3.31, "PBE0": 3.34, "ωB97M-V": 3.35, "Hartree–Fock": 3.37, "MP2": 3.34, "CCSD(T)": 3.35, "ZBL": 3.25, "Kr–C": 3.04, "Molière": 3.46}, "formulas'_errors_in_%_of_r²SCAN's_area": {"ZBL": -2.8, "Kr–C": -9.2, "Molière": 3.6}, "nuclear_stopping": {"Rb on Sb": {"energy_in_the_laboratory_eV": 511, "eV_Å²": {"r²SCAN": 827.0, "ZBL": 804.0}}, "Sb on Rb": {"energy_in_the_laboratory_eV": 727, "eV_Å²": {"r²SCAN": 1180.0, "ZBL": 1150.0}}}}, {"energy_eV": 1000, "area_Å²": {"r²SCAN": 1.83, "LDA": 1.83, "PBE0": 1.83, "ωB97M-V": 1.84, "Hartree–Fock": 1.84, "MP2": 1.84, "CCSD(T)": 1.84, "ZBL": 1.78, "Kr–C": 1.69, "Molière": 1.99}, "formulas'_errors_in_%_of_r²SCAN's_area": {"ZBL": -2.9, "Kr–C": -8.1, "Molière": 8.4}, "nuclear_stopping": {"Rb on Sb": {"energy_in_the_laboratory_eV": 1702, "eV_Å²": {"r²SCAN": 1510.0, "ZBL": 1470.0}}, "Sb on Rb": {"energy_in_the_laboratory_eV": 2425, "eV_Å²": {"r²SCAN": 2160.0, "ZBL": 2090.0}}}}, {"energy_eV": 3000, "area_Å²": {"r²SCAN": 0.961, "LDA": 0.958, "PBE0": 0.961, "ωB97M-V": 0.961, "Hartree–Fock": 0.964, "MP2": 0.963, "CCSD(T)": 0.963, "ZBL": 0.947, "Kr–C": 0.902, "Molière": 1.06}, "formulas'_errors_in_%_of_r²SCAN's_area": {"ZBL": -1.5, "Kr–C": -6.2, "Molière": 10.8}, "nuclear_stopping": {"Rb on Sb": {"energy_in_the_laboratory_eV": 5106, "eV_Å²": {"r²SCAN": 2380.0, "ZBL": 2340.0}}, "Sb on Rb": {"energy_in_the_laboratory_eV": 7274, "eV_Å²": {"r²SCAN": 3390.0, "ZBL": 3340.0}}}}]}, "electronic_states": {"about": "In r²SCAN. The screening is the energy as a share of the bare nuclei's repulsion. The spin is the excess of electrons with one spin over those with the other, or 2S. Where S² is well over S(S + 1), the determinant mixes several spin states, and its spin needn't be the true ground state's. Other methods' spins are given where their lowest configuration's differs. A dipole is positive if the second atom's end is. The next configuration's energy is over the lowest's, and is given only where one that was run lies within 1 eV. It has to differ in its numbers of σ, π, δ or φ electrons, or of doubly filled orbitals.", "values": [{"distance_Å": 0.3, "screening": 0.122, "electrons": "32 σ, 38 π, 14 δ, 4 φ", "spin": 4, "S²": 6.04, "highest_filled_level_eV": -4.03, "dipole_D": -2.46, "starts_tried": 20}, {"distance_Å": 0.35, "screening": 0.0977, "electrons": "32 σ, 38 π, 14 δ, 4 φ", "spin": 4, "S²": 6.02, "highest_filled_level_eV": -3.58, "dipole_D": -3.84, "next_configuration_eV": 0.85, "starts_tried": 22}, {"distance_Å": 0.4, "screening": 0.0777, "electrons": "34 σ, 36 π, 14 δ, 4 φ", "spin": 2, "S²": 2.0, "highest_filled_level_eV": -2.7, "dipole_D": -3.61, "next_configuration_eV": 0.6, "starts_tried": 22}, {"distance_Å": 0.45, "screening": 0.0619, "electrons": "35 σ, 36 π, 14 δ, 3 φ", "spin": 4, "S²": 6.01, "highest_filled_level_eV": -4.05, "dipole_D": -0.99, "starts_tried": 32}, {"distance_Å": 0.5, "screening": 0.0504, "electrons": "36 σ, 36 π, 14 δ, 2 φ", "spin": 4, "S²": 6.01, "highest_filled_level_eV": -3.5, "dipole_D": -1.08, "spin_in_other_methods": {"Hartree–Fock": 6}, "next_configuration_eV": 0.67, "starts_tried": 27}, {"distance_Å": 0.6, "screening": 0.035, "electrons": "36 σ, 38 π, 14 δ", "spin": 4, "S²": 6.01, "highest_filled_level_eV": -4.32, "dipole_D": -2.96, "starts_tried": 22}, {"distance_Å": 0.7, "screening": 0.0247, "electrons": "36 σ, 40 π, 12 δ", "spin": 0, "S²": 0.0, "highest_filled_level_eV": -3.91, "dipole_D": -4.62, "spin_in_other_methods": {"Hartree–Fock": 2}, "next_configuration_eV": 0.17, "starts_tried": 21}, {"distance_Å": 0.8, "screening": 0.0171, "electrons": "36 σ, 40 π, 12 δ", "spin": 0, "S²": 0.0, "highest_filled_level_eV": -3.81, "dipole_D": -4.49, "next_configuration_eV": 0.87, "starts_tried": 15}, {"distance_Å": 0.9, "screening": 0.012, "electrons": "36 σ, 40 π, 12 δ", "spin": 0, "S²": 0.0, "highest_filled_level_eV": -3.88, "dipole_D": -4.77, "starts_tried": 15}, {"distance_Å": 1.0, "screening": 0.00867, "electrons": "36 σ, 40 π, 12 δ", "spin": 0, "S²": 0.0, "highest_filled_level_eV": -3.95, "dipole_D": -5.25, "starts_tried": 11}, {"distance_Å": 1.1, "screening": 0.00641, "electrons": "36 σ, 40 π, 12 δ", "spin": 0, "S²": 0.0, "highest_filled_level_eV": -3.98, "dipole_D": -5.7, "starts_tried": 14}, {"distance_Å": 1.2, "screening": 0.0048, "electrons": "36 σ, 40 π, 12 δ", "spin": 0, "S²": 0.0, "highest_filled_level_eV": -3.96, "dipole_D": -6.02, "starts_tried": 14}, {"distance_Å": 1.3, "screening": 0.00361, "electrons": "36 σ, 40 π, 12 δ", "spin": 0, "S²": 0.0, "highest_filled_level_eV": -3.94, "dipole_D": -6.2, "starts_tried": 14}, {"distance_Å": 1.4, "screening": 0.0027, "electrons": "36 σ, 40 π, 12 δ", "spin": 0, "S²": 0.0, "highest_filled_level_eV": -3.91, "dipole_D": -6.3, "starts_tried": 14}, {"distance_Å": 1.5, "screening": 0.00201, "electrons": "36 σ, 40 π, 12 δ", "spin": 0, "S²": 0.0, "highest_filled_level_eV": -3.89, "dipole_D": -6.37, "starts_tried": 10}, {"distance_Å": 1.6, "screening": 0.00149, "electrons": "36 σ, 40 π, 12 δ", "spin": 0, "S²": 0.0, "highest_filled_level_eV": -3.87, "dipole_D": -6.44, "starts_tried": 10}, {"distance_Å": 1.8, "screening": 0.000815, "electrons": "36 σ, 40 π, 12 δ", "spin": 0, "S²": 0.0, "highest_filled_level_eV": -3.81, "dipole_D": -6.6, "starts_tried": 10}, {"distance_Å": 2.0, "screening": 0.000444, "electrons": "36 σ, 40 π, 12 δ", "spin": 0, "S²": 0.0, "highest_filled_level_eV": -3.74, "dipole_D": -6.84, "starts_tried": 10}, {"distance_Å": 2.2, "screening": 0.000243, "electrons": "36 σ, 40 π, 12 δ", "spin": 0, "S²": 0.0, "highest_filled_level_eV": -3.65, "dipole_D": -7.17, "next_configuration_eV": 0.61, "starts_tried": 12}, {"distance_Å": 2.4, "screening": 0.000124, "electrons": "37 σ, 39 π, 12 δ", "spin": 2, "S²": 2.01, "highest_filled_level_eV": -3.39, "dipole_D": -7.2, "spin_in_other_methods": {"LDA": 0, "ωB97M-V": 0, "MP2": 0, "CCSD(T)": 0}, "next_configuration_eV": 0.14, "starts_tried": 18}, {"distance_Å": 2.6, "screening": 1.48e-05, "electrons": "37 σ, 39 π, 12 δ", "spin": 2, "S²": 2.01, "highest_filled_level_eV": -3.16, "dipole_D": -8.15, "next_configuration_eV": 0.51, "starts_tried": 17}, {"distance_Å": 2.8, "screening": -5.27e-05, "electrons": "37 σ, 39 π, 12 δ", "spin": 2, "S²": 2.01, "highest_filled_level_eV": -2.98, "dipole_D": -8.98, "next_configuration_eV": 0.17, "starts_tried": 18}, {"distance_Å": 3.0, "screening": -9.92e-05, "electrons": "38 σ, 38 π, 12 δ", "spin": 2, "S²": 2.01, "highest_filled_level_eV": -3.04, "dipole_D": -8.7, "next_configuration_eV": 0.07, "starts_tried": 18}]}, "convergence_with_the_basis": [{"distance_Å": 0.5, "r²SCAN_eV": {"double_zeta": 2765.7, "triple_zeta": 2740.2, "quadruple_zeta": 2733.1}, "triple_over_quadruple_in_%": 0.3}, {"distance_Å": 0.9, "r²SCAN_eV": {"double_zeta": 365.9, "triple_zeta": 362.9, "quadruple_zeta": 361.9}, "triple_over_quadruple_in_%": 0.3}, {"distance_Å": 1.6, "r²SCAN_eV": {"double_zeta": 25.56, "triple_zeta": 25.32, "quadruple_zeta": 25.17}, "triple_over_quadruple_in_%": 0.6}, {"distance_Å": 2.2, "r²SCAN_eV": {"double_zeta": 3.078, "triple_zeta": 3.003, "quadruple_zeta": 2.961}, "triple_over_quadruple_in_%": 1.4}], "against_VASP": {"about": "How close VASP's PAW files can come. These are other runs than those above: r²SCAN without spin and with Fermi smearing of 0.3 eV, for the pair and its atoms, so that both codes treat spin and occupations alike. The values are free energies. VASP had its PBE-made files, a cubic box of 11 Å and the stated cutoff. Its error is against PySCF with all electrons, and includes those of its frozen cores, its overlapping spheres, its cutoff and its box, and that of PySCF's basis. The box's reached 3.5% in tests with Cs, at 3 eV. VASP's error is given as a percentage only where the all-electron repulsion is over 3 eV. A null is a run that didn't converge or finish, as VASP's may not where its spheres overlap far.", "values": [{"distance_Å": 1.0, "all_electrons_eV": 235.0, "VASP_eV": {"Rb_pv and Sb at 400 eV": 58.46, "Rb_sv and Sb at 400 eV": 141.1, "Rb_sv_GW and Sb_sv_GW at 900 eV": 269.5}, "error_in_%": {"Rb_pv and Sb at 400 eV": -75.1, "Rb_sv and Sb at 400 eV": -40.0, "Rb_sv_GW and Sb_sv_GW at 900 eV": 14.7}}, {"distance_Å": 1.1, "all_electrons_eV": 157.8, "VASP_eV": {"Rb_pv and Sb at 400 eV": 43.5, "Rb_sv and Sb at 400 eV": 107.4, "Rb_sv_GW and Sb_sv_GW at 900 eV": 182.1}, "error_in_%": {"Rb_pv and Sb at 400 eV": -72.4, "Rb_sv and Sb at 400 eV": -31.9, "Rb_sv_GW and Sb_sv_GW at 900 eV": 15.4}}, {"distance_Å": 1.2, "all_electrons_eV": 108.2, "VASP_eV": {"Rb_pv and Sb at 400 eV": 34.03, "Rb_sv and Sb at 400 eV": 84.55, "Rb_sv_GW and Sb_sv_GW at 900 eV": 120.6}, "error_in_%": {"Rb_pv and Sb at 400 eV": -68.5, "Rb_sv and Sb at 400 eV": -21.8, "Rb_sv_GW and Sb_sv_GW at 900 eV": 11.5}}, {"distance_Å": 1.3, "all_electrons_eV": 74.81, "VASP_eV": {"Rb_pv and Sb at 400 eV": 27.76, "Rb_sv and Sb at 400 eV": 66.69, "Rb_sv_GW and Sb_sv_GW at 900 eV": 79.31}, "error_in_%": {"Rb_pv and Sb at 400 eV": -62.9, "Rb_sv and Sb at 400 eV": -10.9, "Rb_sv_GW and Sb_sv_GW at 900 eV": 6.0}}, {"distance_Å": 1.4, "all_electrons_eV": 51.79, "VASP_eV": {"Rb_pv and Sb at 400 eV": 23.11, "Rb_sv and Sb at 400 eV": 50.69, "Rb_sv_GW and Sb_sv_GW at 900 eV": 52.76}, "error_in_%": {"Rb_pv and Sb at 400 eV": -55.4, "Rb_sv and Sb at 400 eV": -2.1, "Rb_sv_GW and Sb_sv_GW at 900 eV": 1.9}}, {"distance_Å": 1.5, "all_electrons_eV": 35.8, "VASP_eV": {"Rb_pv and Sb at 400 eV": 19.21, "Rb_sv and Sb at 400 eV": 36.85, "Rb_sv_GW and Sb_sv_GW at 900 eV": 35.68}, "error_in_%": {"Rb_pv and Sb at 400 eV": -46.3, "Rb_sv and Sb at 400 eV": 2.9, "Rb_sv_GW and Sb_sv_GW at 900 eV": -0.3}}, {"distance_Å": 1.6, "all_electrons_eV": 24.69, "VASP_eV": {"Rb_pv and Sb at 400 eV": 15.7, "Rb_sv and Sb at 400 eV": 26.01, "Rb_sv_GW and Sb_sv_GW at 900 eV": 24.44}, "error_in_%": {"Rb_pv and Sb at 400 eV": -36.4, "Rb_sv and Sb at 400 eV": 5.3, "Rb_sv_GW and Sb_sv_GW at 900 eV": -1.0}}, {"distance_Å": 1.8, "all_electrons_eV": 11.67, "VASP_eV": {"Rb_pv and Sb at 400 eV": 9.728, "Rb_sv and Sb at 400 eV": 12.41, "Rb_sv_GW and Sb_sv_GW at 900 eV": 11.64}, "error_in_%": {"Rb_pv and Sb at 400 eV": -16.6, "Rb_sv and Sb at 400 eV": 6.3, "Rb_sv_GW and Sb_sv_GW at 900 eV": -0.3}}, {"distance_Å": 2.0, "all_electrons_eV": 5.383, "VASP_eV": {"Rb_pv and Sb at 400 eV": 5.365, "Rb_sv and Sb at 400 eV": 5.7, "Rb_sv_GW and Sb_sv_GW at 900 eV": 5.435}, "error_in_%": {"Rb_pv and Sb at 400 eV": -0.3, "Rb_sv and Sb at 400 eV": 5.9, "Rb_sv_GW and Sb_sv_GW at 900 eV": 1.0}}, {"distance_Å": 2.2, "all_electrons_eV": 2.248, "VASP_eV": {"Rb_pv and Sb at 400 eV": 2.532, "Rb_sv and Sb at 400 eV": 2.398, "Rb_sv_GW and Sb_sv_GW at 900 eV": 2.32}}]}, "run_times": ["a free atom's levels in PySCF, in r²SCAN and then Hartree–Fock, to choose its frozen core, 2 runs (1 atoms): 5 to 17 s each on 16 vCPUs (AMD EPYC).", "all-electron runs of a free atom in PySCF: a search of its configurations in r²SCAN, and then LDA, PBE0, ωB97M-V, Hartree–Fock, MP2 and CCSD(T), 2 runs (1 atoms): 30 to 137 s each on 16 vCPUs (AMD EPYC).", "all-electron runs of the pair at each distance in PySCF: a search of its configurations in r²SCAN, and then LDA, PBE0, ωB97M-V, Hartree–Fock, MP2 and CCSD(T) (2 atoms): 7,055 s on 32 vCPUs (Intel Xeon).", "a search of the pair's configurations, in all-electron Hartree–Fock in PySCF (2 atoms): 2,476 s on 16 vCPUs (AMD EPYC).", "a wider search of the pair's configurations, in all-electron r²SCAN in PySCF (2 atoms): 639 s on 32 vCPUs (AMD EPYC).", "all-electron r²SCAN single points without spin in PySCF, of the pair and its atoms (2 atoms): 245 s on 16 vCPUs (AMD EPYC)."]}